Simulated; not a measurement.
{"formula": "V2Rh9Ir", "space_group": "P4/mmm", "property": "band gap", "method": {"name": "HSE06, without phonons or spin–orbit coupling", "program": "dft", "known_error": "In our tests HSE06 closed several narrow gaps, of up to 0.3 eV, and an optical one of 0.75 eV. A zero can also be false where the real crystal has a lower symmetry."}, "structure": {"cell": {"a": 3.785, "c": 11.377}, "sites": [["V", "2g", 0, 0, 0.335], ["Rh", "1c", 0.5, 0.5, 0], ["Rh", "2e", 0, 0.5, 0.5], ["Rh", "2h", 0.5, 0.5, 0.3346], ["Rh", "4i", 0, 0.5, 0.1703], ["Ir", "1a", 0, 0, 0]], "relaxed_in": "r²SCAN", "starting_structure": "a calculated one from the Alexandria database"}, "values": {"band_gap_eV": 0.0, "band_gap_with_spin_orbit_eV": null}, "ground_state": {"method": "r²SCAN", "program": "dft", "energy_above_hull_meV_per_atom": 42, "band_gap_eV": 0.0, "band_gap_with_spin_orbit_eV": 0.0, "magnetic_order": "none"}, "notes_on_the_results": {"notes": ["HSE06 with spin–orbit coupling wasn't run, since so plain a metal would have no gap with it either."]}, "run_times": {"this_property": ["HSE06 single point with band energies (12 atoms, 147 k-points, bands at 7 k-points): 29 s on 16 vCPUs (AMD EPYC)."]}}